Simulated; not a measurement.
{"formula": "YbHCl", "space_group": "P4/nmm", "property": "band gap under pressure", "method": {"name": "r²SCAN, from cells of slightly less and more volume with the shape and atoms relaxed, at 0 K", "program": "dft", "known_error": "In our tests of r²SCAN on nine mostly stiff crystals without moments, the gap's dE/d ln V was on average 1.0 eV from the measured one and its dE/dP 7 meV per GPa, though a soft crystal's error per GPa can be many times that."}, "notes": ["The remaining notes are on the crystal's structure and ground state.", "r²SCAN binds trivalent Yb too weakly, by about 0.6 eV for each Yb atom beyond its usual error, and divalent YbCl₂ by 0.4, in our tests against measurement.", "r²SCAN puts ytterbium's filled 4f states too high, so the real gap may be much wider than r²SCAN's.", "The ground state's two gaps alone don't show whether spin–orbit coupling has inverted the bands.", "With spin–orbit coupling a gap in r²SCAN is usually too narrow, unless the bands are inverted, so it needn't be nearer the real one than the gap without."], "caution": "Some of these results are doubtful; see the notes after them.", "values": {"gap_slope_with_pressure_meV_per_GPa": -54.1, "gap_slope_with_log_volume_eV": 2.51, "least_direct_gap_slope_with_log_volume_eV": 2.32, "hydrostatic_bulk_modulus_GPa": 46.4}, "structure": {"origin_choice": 2, "cell": {"a": 3.76, "c": 6.861}, "sites": [["Yb", "2c", 0.25, 0.25, 0.1918], ["H", "2a", 0.75, 0.25, 0], ["Cl", "2c", 0.25, 0.25, 0.651]], "relaxed_in": "r²SCAN", "starting_structure": "a calculated one from the Materials Project"}, "ground_state": {"method": "r²SCAN", "program": "dft", "energy_above_hull_meV_per_atom": 0, "band_gap_eV": 0.55, "band_gap_with_spin_orbit_eV": 0.18, "magnetic_order": "none"}, "notes_on_the_results": {"notes": ["With 2% less and more volume (steps of 0.02 in ln V), and the shape and atoms relaxed, the pressure changes by +1.01 and −0.84 GPa, which is a bulk modulus of 46.4 GPa. Each 1% of volume changes a by 0.15% and c by 0.70%.", "The r²SCAN gap changes by −48 meV when squeezed and by +52 meV when stretched, so dE/d ln V is 2.51 eV and dE/dP is −54.1 meV per GPa.", "The least direct gap changes by −44 meV when squeezed and by +48 meV when stretched, so its dE/d ln V is 2.32 eV and its dE/dP is −49.9 meV per GPa.", "Spin–orbit coupling more than halves the gap in r²SCAN, so these values, which leave it out, may be far off."]}, "run_times": {"this_property": ["r²SCAN relaxation in a fixed cell, 7 runs (6 atoms, 384 k-points): from 10 s (1 step) to 21 s (3 steps) on 4 vCPUs (AMD EPYC), summing to 2.1 min.", "r²SCAN single point with band energies, 3 runs (6 atoms, 216 k-points): from 6 s (bands at 45 k-points) to 7 s (bands at 46 k-points) on 4 vCPUs (AMD EPYC), summing to 19 s.", "Together these used 9.7 vCPU-minutes."]}}